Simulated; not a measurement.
{"material": "Si₀.₇₅Ge₀.₂₅/Si₀.₂₈₁₂₅Ge₀.₇₁₈₇₅ on Si₀.₇₅Ge₀.₂₅(001)", "family": "junctions of silicon, germanium and tin", "design": {"substrate": "Si0.75Ge0.25", "face": "001", "first": "Si0.75Ge0.25", "second": "Si0.28125Ge0.71875"}, "junction": "Si₀.₇₅Ge₀.₂₅/Si₀.₂₈₁₂₅Ge₀.₇₁₈₇₅ on Si₀.₇₅Ge₀.₂₅(001)", "substrate": "Si0.75Ge0.25", "face": "001", "method": "VASP. Each layer is strained to the substrate's lattice and relaxed in r²SCAN+rVV10. Its band edges are HSE06's, plus the shift that spin–orbit coupling gives the valence edge in r²SCAN. A superlattice of the two, relaxed in r²SCAN, lines them up. An alloy's conduction edge is the centre of its lowest unfolded valley. Its valence edge comes from the centre of its cell's three top levels, split again by the standard three-band formula, with its parents' calculated splitting under this strain and the cell's own strength of spin–orbit coupling.", "check_against_measurements": {"summary": "Against 19 measured junctions on (001), the barrier for holes missed by 0.10 eV on average, which passed narrowly. Most were measured by only one laboratory each, 17 have pure silicon as one side, and only three differ in tin, by up to 10%. The four barriers for electrons all join silicon to alloys with at most 35% germanium, so those in germanium-rich or tin alloys are unchecked, as are junctions of germanium with its tin alloys, the (110) face and the gaps.", "properties": {"barrier for holes": {"bar": "met", "least_change_taken_as_resolved": "0.2 eV"}, "barrier for electrons": {"bar": "missed, with only four measured junctions against the six needed, though those were 0.05 eV off on average", "least_change_taken_as_resolved": "0.2 eV"}}}, "limits": "The atoms are at rest and the interfaces abrupt. Each layer is taken as coherent and uniform, whether or not it could be grown so. This method's gaps are mostly too small, by up to about 0.3 eV in cubic III–V compounds, 0.5 in cubic II–VI ones and 0.9 in ZnO, so it can close a narrow gap that is really open. Against the centre of the top levels in cells of 256 atoms, in r²SCAN without spin–orbit coupling, an alloy's valence edge was mostly within 0.04 eV, but up to 0.12 too low in alloys of very unlike anions, whose highest, partly localised level lay up to 0.18 above it. The small cell also mixes the valleys, so the conduction edge can lie 0.3 eV above the cell's lowest level, and is then uncertain by about 0.1.", "definition": "A barrier is the step in energy that a carrier meets in passing from the first layer into the second, as the mean of the superlattice's two interfaces. For electrons it is the second layer's conduction edge less the first's, and for holes the first layer's valence edge less the second's.", "barriers_eV": {"HSE06": {"electrons": 0.216, "holes": -0.449}, "HSE06 with spin–orbit coupling": {"electrons": 0.216, "holes": -0.486}}, "alignment_as_calculated": "of type II, with electrons in the first layer and holes in the second, whose edges lie 0.53 eV apart", "first_layer": {"material": "Si0.75Ge0.25", "cell": "one special quasirandom structure of 32 atoms", "unstrained_a_by_Vegards_law_A": 5.486, "mean_strain_in_plane_percent": 0.0, "strain_along_growth_axis_percent": -0.18, "mean_tensile_stress_in_plane_GPa": 0.2, "mean_bond_lengths_A": {"Ge–Ge": 2.429, "Si–Ge": 2.39, "Si–Si": 2.358}, "band_gap_eV": {"HSE06": 1.059, "HSE06 with spin–orbit coupling": 1.02}, "HSE06_valleys_above_conduction_edge_eV": {"Δ": [0.03, 0.04, 0.0], "X": [0.12, 0.16, 0.09], "L": [0.78, 0.79, 0.78, 0.79], "Γ": [2.09]}, "splitting_of_top_two_valence_bands_from_its_parents_under_this_strain_eV": 0.0, "small_cells_own_highest_level_above_the_valence_edge_eV": 0.005, "structure_before_relaxing": {"cell_A": [[7.758, 0.0, 0.0], [0.0, 7.758, 0.0], [0.0, 0.0, 10.972]], "symbols": ["Si", "Si", "Si", "Ge", "Ge", "Si", "Si", "Si", "Si", "Si", "Si", "Si", "Ge", "Si", "Ge", "Si", "Si", "Si", "Si", "Si", "Ge", "Si", "Si", "Si", "Si", "Ge", "Ge", "Si", "Si", "Ge", "Si", "Si"], "positions_A": [[0.0, 0.0, 0.686], [1.94, 0.0, 2.057], [1.94, 1.94, 3.429], [0.0, 1.94, 4.8], [0.0, 0.0, 6.172], [1.94, 0.0, 7.543], [1.94, 1.94, 8.915], [0.0, 1.94, 10.286], [0.0, 3.879, 0.686], [1.94, 3.879, 2.057], [1.94, 5.819, 3.429], [0.0, 5.819, 4.8], [0.0, 3.879, 6.172], [1.94, 3.879, 7.543], [1.94, 5.819, 8.915], [0.0, 5.819, 10.286], [3.879, 0.0, 0.686], [5.819, 0.0, 2.057], [5.819, 1.94, 3.429], [3.879, 1.94, 4.8], [3.879, 0.0, 6.172], [5.819, 0.0, 7.543], [5.819, 1.94, 8.915], [3.879, 1.94, 10.286], [3.879, 3.879, 0.686], [5.819, 3.879, 2.057], [5.819, 5.819, 3.429], [3.879, 5.819, 4.8], [3.879, 3.879, 6.172], [5.819, 3.879, 7.543], [5.819, 5.819, 8.915], [3.879, 5.819, 10.286]]}, "structure_after_relaxing": {"cell_A": [[7.758, 0.0, 0.0], [0.0, 7.758, 0.0], [0.0, 0.0, 10.953]], "symbols": ["Si", "Si", "Si", "Ge", "Ge", "Si", "Si", "Si", "Si", "Si", "Si", "Si", "Ge", "Si", "Ge", "Si", "Si", "Si", "Si", "Si", "Ge", "Si", "Si", "Si", "Si", "Ge", "Ge", "Si", "Si", "Ge", "Si", "Si"], "positions_A": [[0.004, 0.008, 0.691], [1.947, -0.003, 2.044], [1.967, 1.939, 3.381], [0.002, 1.931, 4.744], [0.004, -0.018, 6.189], [1.944, 0.024, 7.559], [1.944, 1.939, 8.907], [0.011, 1.937, 10.267], [0.024, 3.873, 0.664], [1.943, 3.882, 2.037], [1.944, 5.82, 3.403], [0.031, 5.826, 4.774], [0.025, 3.896, 6.16], [1.967, 3.855, 7.538], [1.947, 5.819, 8.914], [-0.016, 5.822, 10.293], [3.875, 0.003, 0.685], [5.811, 0.023, 2.03], [5.79, 1.919, 3.407], [3.874, 1.955, 4.767], [3.875, 0.006, 6.167], [5.814, -0.003, 7.576], [5.816, 1.92, 8.933], [3.87, 1.933, 10.272], [3.856, 3.877, 0.659], [5.816, 3.854, 2.023], [5.815, 5.84, 3.431], [3.848, 5.802, 4.793], [3.855, 3.872, 6.14], [5.789, 3.883, 7.554], [5.812, 5.839, 8.94], [3.896, 5.826, 10.298]]}}, "second_layer": {"material": "Si0.28125Ge0.71875", "cell": "one special quasirandom structure of 32 atoms", "unstrained_a_by_Vegards_law_A": 5.589, "mean_strain_in_plane_percent": -1.84, "strain_along_growth_axis_percent": 1.12, "mean_tensile_stress_in_plane_GPa": -2.9, "mean_bond_lengths_A": {"Ge–Ge": 2.422, "Si–Ge": 2.382, "Si–Si": 2.349}, "band_gap_eV": {"HSE06": 0.827, "HSE06 with spin–orbit coupling": 0.75}, "HSE06_valleys_above_conduction_edge_eV": {"Δ": [0.0, 0.0, 0.25], "X": [0.15, 0.12, 0.35], "L": [0.32, 0.33, 0.29, 0.31], "Γ": [1.13]}, "splitting_of_top_two_valence_bands_from_its_parents_under_this_strain_eV": 0.105, "small_cells_own_highest_level_above_the_valence_edge_eV": -0.004, "structure_before_relaxing": {"cell_A": [[7.758, 0.0, 0.0], [0.0, 7.758, 0.0], [0.0, 0.0, 11.375]], "symbols": ["Si", "Si", "Si", "Ge", "Ge", "Si", "Ge", "Ge", "Ge", "Ge", "Ge", "Si", "Ge", "Ge", "Ge", "Si", "Ge", "Si", "Ge", "Ge", "Ge", "Ge", "Ge", "Ge", "Si", "Ge", "Ge", "Ge", "Ge", "Ge", "Ge", "Si"], "positions_A": [[0.0, 0.0, 0.711], [1.94, 0.0, 2.133], [1.94, 1.94, 3.555], [0.0, 1.94, 4.977], [0.0, 0.0, 6.399], [1.94, 0.0, 7.82], [1.94, 1.94, 9.242], [0.0, 1.94, 10.664], [0.0, 3.879, 0.711], [1.94, 3.879, 2.133], [1.94, 5.819, 3.555], [0.0, 5.819, 4.977], [0.0, 3.879, 6.399], [1.94, 3.879, 7.82], [1.94, 5.819, 9.242], [0.0, 5.819, 10.664], [3.879, 0.0, 0.711], [5.819, 0.0, 2.133], [5.819, 1.94, 3.555], [3.879, 1.94, 4.977], [3.879, 0.0, 6.399], [5.819, 0.0, 7.82], [5.819, 1.94, 9.242], [3.879, 1.94, 10.664], [3.879, 3.879, 0.711], [5.819, 3.879, 2.133], [5.819, 5.819, 3.555], [3.879, 5.819, 4.977], [3.879, 3.879, 6.399], [5.819, 3.879, 7.82], [5.819, 5.819, 9.242], [3.879, 5.819, 10.664]]}, "structure_after_relaxing": {"cell_A": [[7.758, 0.0, 0.0], [0.0, 7.758, 0.0], [0.0, 0.0, 11.303]], "symbols": ["Si", "Si", "Si", "Ge", "Ge", "Si", "Ge", "Ge", "Ge", "Ge", "Ge", "Si", "Ge", "Ge", "Ge", "Si", "Ge", "Si", "Ge", "Ge", "Ge", "Ge", "Ge", "Ge", "Si", "Ge", "Ge", "Ge", "Ge", "Ge", "Ge", "Si"], "positions_A": [[0.005, -0.024, 0.734], [1.913, 0.012, 2.115], [1.938, 1.915, 3.488], [0.029, 1.932, 4.91], [0.03, -0.027, 6.358], [1.939, -0.012, 7.782], [1.935, 1.909, 9.172], [0.004, 1.901, 10.624], [0.009, 3.902, 0.683], [1.961, 3.865, 2.115], [1.913, 5.845, 3.523], [0.005, 5.827, 4.934], [0.004, 3.905, 6.322], [1.931, 3.891, 7.782], [1.94, 5.851, 9.223], [0.009, 5.854, 10.627], [3.876, -0.028, 0.741], [5.846, -0.012, 2.093], [5.819, 1.91, 3.491], [3.849, 1.923, 4.91], [3.848, 0.0, 6.381], [5.818, -0.008, 7.776], [5.823, 1.936, 9.195], [3.874, 1.954, 10.624], [3.869, 3.906, 0.691], [5.797, 3.892, 2.091], [5.847, 5.85, 3.528], [3.876, 5.834, 4.934], [3.876, 3.878, 6.347], [5.828, 3.888, 7.777], [5.819, 5.824, 9.246], [3.87, 5.808, 10.627]]}}, "superlattice_before_relaxing": {"cell_A": [[7.758, 0.0, 0.0], [0.0, 7.758, 0.0], [0.0, 0.0, 33.383]], "symbols": ["Si", "Si", "Si", "Ge", "Ge", "Si", "Si", "Si", "Si", "Si", "Si", "Si", "Ge", "Si", "Ge", "Si", "Si", "Si", "Si", "Si", "Ge", "Si", "Si", "Si", "Si", "Ge", "Ge", "Si", "Si", "Ge", "Si", "Si", "Si", "Si", "Si", "Ge", "Si", "Si", "Si", "Si", "Si", "Si", "Si", "Si", "Si", "Ge", "Ge", "Si", "Si", "Si", "Si", "Ge", "Ge", "Si", "Ge", "Ge", "Ge", "Ge", "Ge", "Si", "Ge", "Ge", "Ge", "Si", "Ge", "Si", "Ge", "Ge", "Ge", "Ge", "Ge", "Ge", "Si", "Ge", "Ge", "Ge", "Ge", "Ge", "Ge", "Si", "Si", "Si", "Si", "Ge", "Ge", "Ge", "Ge", "Si", "Ge", "Si", "Ge", "Ge", "Si", "Ge", "Ge", "Ge"], "positions_A": [[0.004, 0.008, 0.691], [1.947, 7.756, 2.044], [1.967, 1.939, 3.381], [0.002, 1.931, 4.744], [0.004, 7.74, 6.189], [1.944, 0.024, 7.559], [1.944, 1.939, 8.907], [0.011, 1.937, 10.267], [0.024, 3.873, 0.664], [1.943, 3.882, 2.037], [1.944, 5.82, 3.403], [0.031, 5.826, 4.774], [0.025, 3.896, 6.16], [1.967, 3.855, 7.538], [1.947, 5.819, 8.914], [7.742, 5.822, 10.293], [3.875, 0.003, 0.685], [5.811, 0.023, 2.03], [5.79, 1.919, 3.407], [3.874, 1.955, 4.767], [3.875, 0.006, 6.167], [5.814, 7.755, 7.576], [5.816, 1.92, 8.933], [3.87, 1.933, 10.272], [3.856, 3.877, 0.659], [5.816, 3.854, 2.023], [5.815, 5.84, 3.431], [3.848, 5.802, 4.793], [3.855, 3.872, 6.14], [5.789, 3.883, 7.554], [5.812, 5.839, 8.94], [3.896, 5.826, 10.298], [0.004, 0.008, 11.643], [1.947, 7.756, 12.996], [1.967, 1.939, 14.334], [0.002, 1.931, 15.697], [0.024, 3.873, 11.617], [1.943, 3.882, 12.99], [1.944, 5.82, 14.356], [0.031, 5.826, 15.727], [3.875, 0.003, 11.638], [5.811, 0.023, 12.983], [5.79, 1.919, 14.359], [3.874, 1.955, 15.719], [3.856, 3.877, 11.612], [5.816, 3.854, 12.975], [5.815, 5.84, 14.383], [3.848, 5.802, 15.746], [0.005, 7.735, 17.163], [1.913, 0.012, 18.544], [1.938, 1.915, 19.917], [0.029, 1.932, 21.339], [0.03, 7.732, 22.787], [1.939, 7.746, 24.211], [1.935, 1.909, 25.601], [0.004, 1.901, 27.053], [0.009, 3.902, 17.112], [1.961, 3.865, 18.544], [1.913, 5.845, 19.952], [0.005, 5.827, 21.363], [0.004, 3.905, 22.751], [1.931, 3.891, 24.211], [1.94, 5.851, 25.651], [0.009, 5.854, 27.056], [3.876, 7.731, 17.17], [5.846, 7.746, 18.522], [5.819, 1.91, 19.92], [3.849, 1.923, 21.339], [3.848, 0.0, 22.81], [5.818, 7.75, 24.205], [5.823, 1.936, 25.624], [3.874, 1.954, 27.053], [3.869, 3.906, 17.12], [5.797, 3.892, 18.519], [5.847, 5.85, 19.956], [3.876, 5.834, 21.363], [3.876, 3.878, 22.775], [5.828, 3.888, 24.205], [5.819, 5.824, 25.675], [3.87, 5.808, 27.056], [0.005, 7.735, 28.466], [1.913, 0.012, 29.846], [1.938, 1.915, 31.219], [0.029, 1.932, 32.642], [0.009, 3.902, 28.415], [1.961, 3.865, 29.846], [1.913, 5.845, 31.255], [0.005, 5.827, 32.666], [3.876, 7.731, 28.472], [5.846, 7.746, 29.825], [5.819, 1.91, 31.223], [3.849, 1.923, 32.641], [3.869, 3.906, 28.423], [5.797, 3.892, 29.822], [5.847, 5.85, 31.259], [3.876, 5.834, 32.666]]}, "superlattice_after_relaxing": {"cell_A": [[7.758, 0.0, 0.0], [0.0, 7.758, 0.0], [0.0, 0.0, 33.383]], "symbols": ["Si", "Si", "Si", "Ge", "Ge", "Si", "Si", "Si", "Si", "Si", "Si", "Si", "Ge", "Si", "Ge", "Si", "Si", "Si", "Si", "Si", "Ge", "Si", "Si", "Si", "Si", "Ge", "Ge", "Si", "Si", "Ge", "Si", "Si", "Si", "Si", "Si", "Ge", "Si", "Si", "Si", "Si", "Si", "Si", "Si", "Si", "Si", "Ge", "Ge", "Si", "Si", "Si", "Si", "Ge", "Ge", "Si", "Ge", "Ge", "Ge", "Ge", "Ge", "Si", "Ge", "Ge", "Ge", "Si", "Ge", "Si", "Ge", "Ge", "Ge", "Ge", "Ge", "Ge", "Si", "Ge", "Ge", "Ge", "Ge", "Ge", "Ge", "Si", "Si", "Si", "Si", "Ge", "Ge", "Ge", "Ge", "Si", "Ge", "Si", "Ge", "Ge", "Si", "Ge", "Ge", "Ge"], "positions_A": [[0.007, -0.013, 0.689], [1.943, 7.753, 2.048], [1.964, 1.94, 3.379], [0.0, 1.934, 4.743], [0.002, 7.74, 6.191], [1.946, 0.025, 7.562], [1.945, 1.941, 8.912], [0.011, 1.938, 10.271], [0.035, 3.894, 0.652], [1.942, 3.886, 2.037], [1.945, 5.819, 3.408], [0.029, 5.825, 4.774], [0.024, 3.897, 6.162], [1.969, 3.854, 7.538], [1.949, 5.818, 8.917], [7.743, 5.822, 10.298], [3.871, 0.005, 0.7], [5.814, 0.022, 2.025], [5.793, 1.923, 3.395], [3.876, 1.957, 4.759], [3.878, 0.008, 6.166], [5.813, 7.757, 7.582], [5.815, 1.921, 8.939], [3.87, 1.937, 10.279], [3.843, 3.875, 0.652], [5.816, 3.856, 1.999], [5.813, 5.837, 3.424], [3.849, 5.801, 4.795], [3.856, 3.87, 6.139], [5.788, 3.883, 7.559], [5.811, 5.839, 8.946], [3.896, 5.824, 10.306], [0.005, 0.009, 11.644], [1.948, 7.757, 12.996], [1.966, 1.936, 14.339], [0.007, 1.898, 15.715], [0.024, 3.873, 11.623], [1.939, 3.883, 12.999], [1.94, 5.825, 14.359], [0.037, 5.857, 15.746], [3.874, 0.005, 11.638], [5.811, 0.025, 12.979], [5.792, 1.908, 14.369], [3.873, 1.95, 15.726], [3.857, 3.877, 11.627], [5.821, 3.855, 12.993], [5.82, 5.854, 14.392], [3.844, 5.808, 15.745], [0.018, 7.742, 17.148], [1.917, 0.022, 18.534], [1.939, 1.915, 19.913], [0.027, 1.93, 21.33], [0.03, 7.727, 22.776], [1.937, 7.743, 24.206], [1.934, 1.907, 25.6], [0.005, 1.9, 27.059], [0.008, 3.895, 17.096], [1.966, 3.852, 18.521], [1.918, 5.841, 19.926], [0.004, 5.826, 21.339], [0.002, 3.908, 22.74], [1.93, 3.892, 24.206], [1.939, 5.851, 25.654], [0.008, 5.854, 27.061], [3.864, 7.76, 17.135], [5.844, 7.75, 18.489], [5.82, 1.905, 19.902], [3.852, 1.921, 21.33], [3.848, -0.003, 22.802], [5.819, 7.747, 24.202], [5.823, 1.936, 25.625], [3.873, 1.954, 27.059], [3.871, 3.876, 17.083], [5.792, 3.886, 18.497], [5.842, 5.852, 19.929], [3.877, 5.833, 21.348], [3.877, 3.878, 22.767], [5.828, 3.89, 24.203], [5.818, 5.823, 25.678], [3.87, 5.807, 27.062], [0.001, 7.733, 28.474], [1.91, 0.01, 29.85], [1.937, 1.907, 31.221], [0.037, 1.932, 32.659], [0.011, 3.903, 28.423], [1.96, 3.869, 29.863], [1.909, 5.855, 31.273], [0.005, 5.828, 32.704], [3.878, 7.729, 28.483], [5.848, 7.745, 29.844], [5.82, 1.915, 31.237], [3.841, 1.921, 32.655], [3.867, 3.908, 28.432], [5.797, 3.893, 29.83], [5.85, 5.844, 31.279], [3.875, 5.837, 32.69]]}, "run_times": ["r²SCAN+rVV10 relaxation of a strained layer in VASP, 2 runs (32 atoms): 1,072 to 1,095 s each on 16 vCPUs (AMD EPYC, Intel Xeon).", "r²SCAN and HSE06 levels of a strained layer in VASP, 2 runs (32 atoms): 1,542 to 2,833 s each on 16 vCPUs (AMD EPYC).", "r²SCAN levels of a strained layer, without and with spin–orbit coupling, in VASP, 2 runs (32 atoms): 342 to 600 s each on 16 vCPUs (AMD EPYC, Intel Xeon).", "r²SCAN relaxation of the superlattice in VASP (96 atoms): 1,365 s on 60 vCPUs (AMD EPYC)."]}